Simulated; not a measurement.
{"formula": "Sc2(SeO3)3", "space_group": "P6_3/m", "property": "point defect", "of": {"defect": "Zr on Sc's site"}, "method": {"name": "r²SCAN supercell at one k-point, searched from several starting structures in PBEsol, relaxed in VASP, given its energies by single points in our DFT code, corrected for its size, and set against HSE06's band edges", "program": "VASP 6.6.1 for the supercells' structures, with our DFT code for their energies, our DFT code for the band edges and the permittivity, and pydefect 0.10.1 for the correction", "known_error": "Twenty donors' levels were 0.15 eV from measured ones on average, but the seven deeper than 0.1 eV were 0.4 off and the worst 1.4; formation energies were 0.5 eV off for Schottky and Frenkel pairs, nearly all in halides, and a like calculation of neutral oxygen vacancies was 0.8 eV off. All those tests but the oxygen vacancies' had VASP's energies for the supercells, and not our DFT code's. The cells weren't relaxed again in our DFT code, which would usually change the energies only slightly. A capture's relaxation and emission peak are more sensitive to that."}, "notes": ["Charges from +1 to −1 were calculated, in a supercell of 84 atoms whose images lie 11.2 Å apart. There, at one mean-value k-point, away from Γ, VASP relaxed twelve defect structures with PBEsol, and then, with r²SCAN, the best at each charge that the defect held. A relaxation stops, often at its first step in the second functional, once it is predicted to gain under 4 meV more in the first or 8 meV in the second, and that gain is counted. One that runs out of steps may have up to 50 meV left. The size correction (after Kumagai and Oba) uses a static permittivity of 7.5 to 9.1 by axis.", "Where Zr has a partly filled d or f shell, its levels are less sure, since r²SCAN misplaces such a shell.", "Each charge's spin was chosen at a k-point that splits degenerate levels, and in PBEsol unless another came close there, so a higher one may be the true one. Only the nearest neighbours are listed, so longer bonds may be left out. HSE06 often makes so wide a gap too narrow, by a few tenths of an eV or, in the widest, by over 2 eV, so levels may lie further from one edge or both than is given, and one just inside the true gap may be missed. The edges' error also passes into the formation energies of charged states, and of those with a shallow or localised carrier.", "The remaining notes are on the crystal's structure and ground state.", "The gap in r²SCAN is typically 20 to 30% too narrow, by our tests."], "values": {"host_band_gap_eV": 5.71, "stable_charges": [1, -1], "transition_levels": [{"charges": "+1/-1", "above_valence_band_eV": 3.96, "below_conduction_band_eV": 1.76}], "formation_energy_with_fermi_level_at_valence_band_top_eV": {"+1": -2.05, "0": 2.06, "-1": 5.86}, "formation_energy_with_fermi_level_in_mid_gap_eV": 0.81, "growth_for_these_energies": {"favours_the_defect": "most", "chemical_potentials_from_elements_at_0_K_eV": {"Zr": -8.8, "Sc": -8.11}, "in_equilibrium_with": ["elemental Se", "solid ZrO₂ from the Materials Project", "solid Zr(SeO₃)₂ (structure by analogy)"]}, "capture_of_a_carrier": {"charge_before": -1, "captures": "hole", "zero_phonon_line_eV": 3.8, "relaxation_energy_eV": 0.87, "mean_phonon_energy_meV": 81, "huang_rhys_factor": null, "classical_barrier_to_nonradiative_capture_eV": 2.47, "emission_peak_if_radiative_eV": 2.93, "emission_width_at_300_K_eV": 0.65}}, "structure": {"cell": {"a": 8.187, "c": 7.671}, "sites": [["Sc", "4f", "1/3", "2/3", 0.0449], ["Se", "6h", 0.3018, 0.0319, 0.25], ["O", "6h", 0.1275, 0.509, 0.25], ["O", "12i", 0.1678, 0.7489, 0.5783]], "relaxed_in": "r²SCAN", "starting_structure": "a measured one from the Crystallography Open Database"}, "ground_state": {"method": "r²SCAN", "program": "our DFT code", "energy_above_hull_meV_per_atom": 0, "magnetic_order": "none"}, "notes_on_the_results": {"notes": ["Aligned by the mean electrostatic potential, HSE06's valence-band top lies 0.63 eV below r²SCAN's, and its conduction-band bottom 0.58 eV above r²SCAN's, whose gap is 4.50 eV with the supercell's settings. Unless it is said below, a deep level stays put while those edges move, so its depth changes by that edge's shift.", "The formation energies and levels are from single points in our DFT code with r²SCAN, at the same k-point, on the structures that VASP relaxed: the perfect cell's and the defect's at charges of +1, 0 and −1. The elements' energies are our DFT code's too, as the chemical potentials are. The structures, the spins, the orbitals that decide which states count and the relaxation that follows a capture are VASP's. So are r²SCAN's own gap and band edges above, and the energy by which the perfect crystal traps a carrier, which therefore compares only roughly with the energies here.", "The level (+1/−1) takes more than one electron at once (negative U), and there the charge 0 lies 0.15 eV higher.", "At a charge of +1, it has 6 O at 2.02 to 2.18 Å, where Sc had 6 O at 2.02 to 2.19 Å. At a charge of −1, it has 6 O at 1.87 to 2.29 Å, where Sc had 6 O at 2.02 to 2.19 Å, and lies 0.3 Å off the site, and one Se atom has moved 1.0 Å away from the defect's site.", "At a charge of −1 the defect can capture a hole from the valence-band top, which frees 3.80 eV. The atoms then move, by 3.9 amu^½ Å in mass-weighted distance, and give 0.87 eV to phonons, so the emission peaks at 2.93 eV. Of that relaxation, 0.24 eV is the correction for the cell's size, mostly for the ions' polarisation beyond it. The motion and its forces are only those within the cell. By the forces that set off that motion, the phonons' mean energy is 81 meV, and so the Huang–Rhys factor is 11. That makes the band 0.62 eV wide at half its height in the cold, and 0.65 eV at 300 K. The two states' parabolas cross 2.5 eV up, which is the classical barrier to capture without light. Any error in HSE06's gap passes into these energies. This capture is at the level (0/−1), 3.80 eV above the valence-band top and 1.91 eV below the conduction-band bottom. That isn't among the levels above, since the state at a charge of 0 misses being stable by 0.15 eV where it comes nearest. In that state, with one unpaired electron and 55% of the atoms' spin on one Se, it has 6 O at 1.92 to 2.24 Å, where Sc had 6 O at 2.02 to 2.19 Å. Stiff modes rule the phonons' mean energy, and far softer ones the atoms' motion, so that Huang–Rhys factor can't be trusted. This isn't the light of a transition within Zr's own d or f shells, which wasn't calculated. The hole is taken from its band's edge, though by this method it first traps itself in this crystal, by 0.82 eV, which would lower the zero-phonon line by as much. In our tests in GaN, this method's emission peaks were 0.15 to 0.9 eV too low.", "O₂ is taken as no richer than at 1000 K and 1 bar, and all else is at 0 K. With the Fermi level less than 2.05 eV above the valence-band top its energy is below zero, so it would form until it had pushed the Fermi level back."]}, "run_times": {"this_property": ["Our DFT code, r²SCAN single point, 5 runs: from 9 s (28 atoms, 3×3×3 k-mesh) to 2.2 min (84 atoms, 1 k-point, spin-polarised) on 4 vCPUs (Intel Xeon), summing to 5.5 min.", "Our DFT code, HSE06 single point with band energies (28 atoms, 3×3×3 k-mesh, bands at 1 k-point): 2.0 min on 16 vCPUs (Intel Xeon).", "Our DFT code, r²SCAN single point with band energies (28 atoms, 4×4×4 k-mesh, bands at 4 k-points): 30 s on 4 vCPUs (Intel Xeon).", "Our DFT code, r²SCAN DFPT Γ-point phonons, permittivity and Born charges with their ground state (28 atoms, 3×3×3 k-mesh, further k-points of its own for the field's response): 78 s on 16 vCPUs (AMD EPYC).", "pydefect, finite-size charge corrections, 12 runs: 2 to 3 s each on 4 vCPUs (AMD EPYC), summing to 26 s.", "Its runs, timed or not, include those on the perfect crystal, and any on an element, but not those behind its hull of competing phases."]}}